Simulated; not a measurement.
{"formula": "RbGd2Ag3Te5", "space_group": "Cmcm", "property": "magnetic ordering temperature, exchange couplings and magnons", "method": {"name": "r²SCAN+rVV10 fit to collinear orders' energies, with a classical Monte Carlo", "program": "The DFT code and UppASD 6.0.2", "known_error": "Our tests had too few crystals with such spins to give its error."}, "notes": ["These values belong to the calculated collinear order, which may well not be the real one, and another order would have others.", "The couplings are from the energies of collinear orders, with the relaxed crystal held. 13 runs were made, in cells of up to 44 atoms. The k-meshes have 8 to 20 points.", "The Curie–Weiss temperature is much rougher than an ordering temperature, and can have the wrong sign where couplings compete.", "A coupling's neighbours are the number of such pairs that an atom of its first site has, on average.", "With the same couplings, quantum spins S would have mean-field and Curie–Weiss temperatures (S + 1)/S times as large as these classical ones.", "The model leaves out the spins' dipolar energy, which matters where they order at a few kelvin.", "The values leave out spin–orbit coupling.", "The remaining notes are on the crystal's structure and ground state.", "Without spin–orbit coupling, a narrow gap in r²SCAN+rVV10 of a compound of Sb, Te, Hg or Tl can be too wide as well as too narrow.", "With spin–orbit coupling a gap in r²SCAN+rVV10 is usually too narrow, so it needn't be nearer the real one than the gap without.", "r²SCAN+rVV10 can choose the wrong magnetic order, or give one to a crystal that really has none."], "caution": "Some of these results are doubtful; see the notes after them.", "structure": {"cell": {"a": 4.552, "b": 15.953, "c": 18.432}, "sites": [["Rb", "4c", 0, 0.0567, 0.25], ["Ag", "4c", 0, 0.3351, 0.25], ["Ag", "8f", 0, 0.4152, 0.528], ["Gd", "8f", 0, 0.1913, 0.5948], ["Te", "4c", 0, 0.7368, 0.25], ["Te", "8f", 0, 0.1734, 0.0728], ["Te", "8f", 0, 0.44, 0.1236]], "relaxed_in": "r²SCAN+rVV10", "starting_structure": "a measured one from the Crystallography Open Database"}, "values": {"neel_temperature_K": null, "mean_field_temperature_K": null, "curie_weiss_temperature_K": -10, "model_keeps_the_order": null, "magnon_bandwidth_meV": null, "mean_spins_with_what_they_induce_μB": {"Gd": 7.0}, "chief_couplings": [{"pair": "Gd–Gd", "distance_Å": 4.55, "neighbours": 2, "spins": "parallel", "J_meV": -0.34}, {"pair": "Gd–Gd", "distance_Å": 4.57, "neighbours": 2, "spins": "opposed", "J_meV": -0.64}, {"pair": "Gd–Gd", "distance_Å": 5.72, "neighbours": 1, "spins": "opposed", "J_meV": -0.39}, {"pair": "Gd–Gd", "distance_Å": 7.31, "neighbours": 2, "spins": "opposed", "J_meV": -0.08}, {"pair": "Gd–Gd", "distance_Å": 8.29, "neighbours": 4, "spins": "opposed", "J_meV": -0.05}]}, "ground_state": {"method": "r²SCAN+rVV10", "program": "dft", "energy_above_hull_meV_per_atom": 0, "magnetic_order": "antiferromagnetic"}, "notes_on_the_results": {"notes": ["They are fitted to E = −Σ J e·e over pairs of unit vectors, so a positive J favours parallel spins. There are 7 couplings, out to 8.4 Å, which take in those of longer bonds. Of the couplings, 2 are too small to tell from none, and taken as none. The fit has no separate term for one bond within that reach, at 7.90 Å, so its coupling is either missing or taken in by others. The model lacks a coupling between spins two steps apart along a row of neighbours, at 9.1 Å, which no order in a merely doubled cell can show. The fit misses the energies by 0.06 meV per spin, where those energies span 2.1 meV per spin. So large a misfit could hide weak couplings that matter, so the results are rough.", "All of one atom's couplings add up to: Gd +1.32 meV. In such a sum each counts as positive where it favours this order. In the model, parallel spins lie 2.0 meV per spin above this order, with the structure held.", "Cooled in UppASD, the model ends in a spiral or canted state, 0.05 meV per spin below this order. That gain is 6.8% of the cooled state's energy. In that state the Gd–Gd pairs at 4.55 Å that are parallel in this order have a mean cosine of −0.06, and the Gd–Gd pairs at 4.57 Å that are opposed in this order have a mean cosine of −0.69. The gain is under twice what the fit misses its own energies by, so it doesn't show which state is really lower.", "In a classical Monte Carlo (UppASD) the cooled state orders at 2.2 K, against 5.5 K in mean field. Since that state isn't the collinear order that was calculated, neither of its temperatures is given as a value.", "The remaining notes are on the crystal's structure and ground state.", "The ground state's band edges weren't searched for again with spin–orbit coupling, so its gap with that may be too wide."]}, "run_times": {"this_property": ["r²SCAN+rVV10 single point, 13 runs (spin-polarised): from 13 s (22 atoms, 20 k-points) to 43 s (44 atoms, 8 k-points) on 16 vCPUs (AMD EPYC), summing to 5.8 min.", "UppASD, classical Heisenberg Monte Carlo temperature scan with the model's ground state (8 spins and 44 couplings per cell, supercells of some thousands of spins): 31 s on 16 vCPUs (Intel Xeon).", "Together these used 1.7 vCPU-hours."]}}